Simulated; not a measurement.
{"formula": "Li3AlMo2O6(AsO4)2", "space_group": "P-1", "property": "lattice thermal conductivity", "of": {"temperature_K": 300}, "method": {"name": "the phonons' Boltzmann equation with three-phonon, four-phonon and isotope scattering, and wave-like tunnelling between branches, on forces from r²SCAN", "program": "The DFT code, and phono3py 4.13, with our own scripts for the force constants, the four-phonon rates and the isotopes' scattering", "known_error": "In our test of r²SCAN near 300 K on 7 crystals with such strongly damped phonons, it was typically a factor of 1.4 from the measured value, and mostly too low. Our first tests had four-phonon rates from the quartic constants alone. With this record's method, on r²SCAN's or r²SCAN+rVV10's forces from the DFT code, 68 crystals' conductivities near 300 K lay a median of 12% above their measured values, and missed them by a factor of 1.3 on average. Most of those have no molecular ion."}, "notes": ["The conductivity is a mean over directions, for the perfect lattice as it is at 0 K, whether or not that survives to this temperature.", "The force constants were fitted to the forces in 142 randomly displaced supercells, with Born charges found by perturbation theory with r²SCAN.", "The strongest bonds set the cubic forces' share, which says little of a loosely held atom.", "The carriers' medians are weighted by the heat that each mode carries, and that of the free path needn't be the product of the other two. These medians follow whichever modes still carry the heat, so more scattering can raise them.", "Branches are counted from the lowest at each wavevector.", "The phonons' mesh has 315 wavevectors, and a listed mode's share of the heat is that of all its equivalent wavevectors together. The modes nearest Γ also stand for the longer waves that the mesh misses, so their shares, and those of the lowest frequencies, depend on the mesh. The four-phonon rates are sampled at random, so the lifetime and share of a mode that is scattered mostly that way can be far off.", "Tunnelling between branches is in the conductivity, and is left out of the shares of the heat and of the medians.", "An element's sites are numbered in the order in which the structure lists them.", "Wavevectors q are in the reciprocal axes of the conventional cell.", "The remaining notes are on the crystal's structure and ground state.", "In a wide-gap oxide of Ti, V, Nb, Ta, Mo or W, the gap in r²SCAN is typically 0 to 15% below the measured edge of absorption, by our tests."], "caution": "Some of these results are doubtful; see the notes after them.", "structure": {"cell": {"a": 5.182, "b": 5.42, "c": 9.443, "alpha": 96.63, "beta": 101.77, "gamma": 106.2}, "sites": [["Li", "1a", 0, 0, 0], ["Li", "2i", 0.1856, 0.8851, 0.319], ["Al", "1h", 0.5, 0.5, 0.5], ["Mo", "2i", 0.4973, 0.3372, 0.8536], ["As", "2i", 0.1531, 0.7269, 0.677], ["O", "2i", 0.128, 0.3043, 0.4579], ["O", "2i", 0.133, 0.4779, 0.7684], ["O", "2i", 0.1596, 0.0033, 0.7911], ["O", "2i", 0.2788, 0.8337, 0.0927], ["O", "2i", 0.3241, 0.337, 0.038], ["O", "2i", 0.4349, 0.7922, 0.6068], ["O", "2i", 0.4449, 0.638, 0.3245]], "relaxed_in": "r²SCAN", "starting_structure": "a measured one from the Crystallography Open Database"}, "values": {"conductivity_W_per_m_K": 1.9, "conductivity_by_axis_W_per_m_K": {"a": 2.0, "b": 2.2, "c": 1.6}, "principal_conductivities_W_per_m_K": [1.6, 1.9, 2.3], "isotopically_pure_conductivity_W_per_m_K": 1.9, "conductivity_in_100_nm_grains_W_per_m_K": 1.8, "conductivity_by_axis_within_one_100_nm_grain_W_per_m_K": {"a": 1.8, "b": 2.0, "c": 1.5}, "frequency_below_which_heat_is_carried_in_100_nm_grains_cm-1": {"50%": 77, "90%": 419}, "percent_of_heat_by_the_lowest_three_branches_in_100_nm_grains": 64, "lattice_thermal_diffusivity_mm2_per_s": 0.72, "isochoric_heat_capacity_MJ_per_m3_K": 2.67, "heat_carriers": {"median_free_path_nm": 6.7, "median_speed_km_per_s": 3.0, "median_lifetime_ps": 2.2, "percent_of_heat_capacity_that_carries_half_the_heat": 1.0}, "frequency_below_which_heat_is_carried_cm-1": {"50%": 70, "90%": 385}, "percent_of_heat_by_frequency_cm-1": {"0 to 100": 69, "100 to 200": 12, "200 to 300": 5, "300 to 400": 4, "400 to 500": 4, "500 to 600": 2, "over 600": 4}, "percent_of_heat_by_branch": {"1": 20, "2": 27, "3": 21, "4": 4, "5": 3, "6": 1, "7 to 66": 23}, "modes_that_carry_the_most_heat": [{"branch": 3, "at": "q = (0, 0, 1/5)", "equivalent_wavevectors": 2, "frequency_cm-1": 46, "speed_km_per_s": 6.0, "lifetime_ps": 6.3, "percent_of_heat": 3.0}, {"branch": 3, "at": "q = (0, 1/7, 0)", "equivalent_wavevectors": 2, "frequency_cm-1": 61, "speed_km_per_s": 6.1, "lifetime_ps": 4.5, "percent_of_heat": 2.9}, {"branch": 3, "at": "q = (1/9, −1/7, 0)", "equivalent_wavevectors": 2, "frequency_cm-1": 64, "speed_km_per_s": 5.8, "lifetime_ps": 4.7, "percent_of_heat": 2.6}, {"branch": 2, "at": "q = (1/9, 0, 0)", "equivalent_wavevectors": 2, "frequency_cm-1": 26, "speed_km_per_s": 3.4, "lifetime_ps": 14, "percent_of_heat": 2.2}, {"branch": 2, "at": "q = (1/9, −1/7, 0)", "equivalent_wavevectors": 2, "frequency_cm-1": 37, "speed_km_per_s": 3.5, "lifetime_ps": 11, "percent_of_heat": 2.2}, {"branch": 3, "at": "q = (1/9, 0, 0)", "equivalent_wavevectors": 2, "frequency_cm-1": 45, "speed_km_per_s": 5.7, "lifetime_ps": 4.8, "percent_of_heat": 2.2}, {"branch": 3, "at": "q = (1/9, 0, −1/5)", "equivalent_wavevectors": 2, "frequency_cm-1": 49, "speed_km_per_s": 5.4, "lifetime_ps": 3.5, "percent_of_heat": 1.4}, {"branch": 2, "at": "q = (0, 1/7, −1/5)", "equivalent_wavevectors": 2, "frequency_cm-1": 38, "speed_km_per_s": 3.4, "lifetime_ps": 7.4, "percent_of_heat": 1.3}], "heat_capacity_weighted_anharmonic_linewidth_percent_of_frequency": 6.0, "that_linewidth_without_four_phonon_scattering_percent": 3.1, "cubic_forces_at_classical_thermal_displacements_percent_of_harmonic": 14, "four_phonon_percent_of_heat_carrying_phonons_scattering": 23, "tunnelling_percent_of_conductivity": 33}, "ground_state": {"method": "r²SCAN", "program": "dft", "energy_above_hull_meV_per_atom": 2, "magnetic_order": "none"}, "notes_on_the_results": {"notes": ["The isotopes' scattering is by Tamura's formula, with each atom's density of modes from our own sum over 15,151 wavevectors, in place of phono3py's widths.", "The four-phonon rates are our own sum of the golden rule. Beside the quartic constants, their amplitude has the cubic ones in second order, which cancel much of the quartic term where stiff bonds swing. Here four-phonon scattering still gives much of the mean linewidth. Small errors in the fitted constants can spoil that cancellation, so the linewidth may be too high, and the conductivity too low.", "Resonances, which the three-phonon rates already count, are subtracted from the four-phonon ones, and a rate that then falls below zero is set to zero.", "The direction of the lowest principal value lies 22° from c.", "The conductivity would be 30% higher without four-phonon scattering, and unchanged in the relaxation-time approximation.", "Our own correction for the longest sound waves, which phono3py's mesh samples poorly, gives 10% of the conductivity.", "The grains' walls are taken to scatter every phonon. The conductivity in grains includes 0.64 W/(m K) of tunnelling, which was calculated again with the walls' scattering added to the modes' widths. The values by axis within one grain include tunnelling.", "Tunnelling isn't calculated again for the mean values without four-phonon scattering and with one isotope of each element, but is held at 0.64 W/(m K).", "By the fitted force constants, the lowest optical mode at Γ is 79 cm⁻¹, with 52% of its kinetic energy on O (16% on O3 and 11% on O2) and 35% on As; and the lowest mode of the waves that double the cell, at q = (0, 0, 1/2), is 46 cm⁻¹, with 39% of its kinetic energy on O, 35% on As and 16% on Mo. A mode can be low because its atoms are heavy, so these shares needn't show which atom is held most loosely.", "At 300 K its phonons are strongly damped. Heat then also shifts their frequencies, which is left out, and can change the value by a third or more.", "A separate calculation of its harmonic spectrum, by frozen waves, found no imaginary mode at its own wavevectors."]}, "run_times": {"this_property": ["Drawing of randomly displaced supercells: 5 s on 4 vCPUs (AMD EPYC).", "r²SCAN single point, 132 runs: from 5 s (66 atoms, 6 k-points) to 58 s (110 atoms, 6 k-points) on 16 vCPUs, summing to 30 min.", "r²SCAN single point, 14 runs (66 atoms, 4 k-points): 12 to 24 s each on 4 vCPUs, summing to 3.9 min.", "r²SCAN DFPT permittivity and Born charges with their ground state (22 atoms, 40 k-points, further k-points of its own for the field's response): 21 s on 16 vCPUs (Intel Xeon).", "phono3py and our own script, phonon Boltzmann transport with three-phonon scattering and randomly sampled four-phonon processes, after a fit of force constants to given forces (22 atoms, 315 three-phonon q-points): 23 min on 16 vCPUs (Intel Xeon).", "Together these used 14 vCPU-hours."]}}